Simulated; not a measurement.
{"formula": "CeRh6Ge4", "space_group": "P-6m2", "property": "Bader charges", "method": {"name": "r²SCAN, with Bader's analysis of the density", "program": "our DFT code", "known_error": "In our tests on over 100 crystals, our DFT code's and VASP's mean charges of an element differed by 0.01 e in the median, and by about 0.3 e at most, in perchlorates, where our DFT code's match a calculation with all the electrons."}, "notes": ["Sites are numbered by element in the order of the structure's list, and are given only where an element's atoms differ by 0.05 e or more.", "A Bader charge is not an oxidation state: in a salt it's usually smaller, and in an alloy it also counts how the atoms share the space.", "Our own script averages the atoms' charges, and gives any maximum of the density on a bond between two like atoms of a non-metal or metalloid to those atoms.", "Electrons between the atoms, as in an electride, count as an atom's unless the density has a maximum there.", "The remaining notes are on the crystal's structure and ground state.", "r²SCAN leaves the 4f electron of trivalent Ce at the Fermi level, which can make an insulator a metal. A partly filled 4f shell has several states in r²SCAN, and a calculation can end in one that is up to 0.1 eV per atom above the lowest.", "r²SCAN can give a metal moments that are too large, or that the real one lacks, and can choose the wrong order."], "caution": "The crystal's structure or ground state is in some doubt; see the notes after the results.", "structure": {"cell": {"a": 7.161, "c": 3.859}, "sites": [["Ce", "1a", 0, 0, 0], ["Rh", "3j", 0.5329, 0.4671, 0], ["Rh", "3k", 0.1999, 0.8001, 0.5], ["Ge", "1c", "1/3", "2/3", 0], ["Ge", "3k", 0.801, 0.199, 0.5]], "relaxed_in": "r²SCAN", "starting_structure": "a calculated one from the Materials Project"}, "values": {"mean_charges_e": {"Ce": 1.6, "Rh": -0.45, "Ge": 0.27}, "charges_of_unlike_sites_e": {"Rh1": -0.39, "Rh2": -0.5, "Ge1": 0.46, "Ge2": 0.21}, "mean_basin_volumes_Å3": {"Ce": 19.1, "Rh": 16.6, "Ge": 13.2}}, "ground_state": {"method": "r²SCAN", "program": "our DFT code", "energy_above_hull_meV_per_atom": 0, "magnetic_order": "antiferromagnetic"}, "notes_on_the_results": {"notes": ["The remaining notes are on the crystal's structure and ground state.", "In its magnetic order, a distortion shifts atoms by up to 0.01 Å, which is averaged out in the structure that is given."]}, "run_times": {"this_property": ["Our DFT code, r²SCAN single point with Bader charges (22 atoms, 270 k-points, spin-polarised): 14 min on 16 vCPUs (AMD EPYC)."]}}